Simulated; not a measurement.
{"formula": "ZnIn3Ga3Ge2", "space_group": "P-62m", "property": "orbital make-up of the electronic states", "method": {"name": "r²SCAN, with Löwdin's projections of the states", "program": "our DFT code", "known_error": "In our tests on 61 crystals, our DFT code and VASP agreed within 0.05 eV on a centre and 1 point on a share nine times in ten, but another choice of orbitals often changes a share by 10 to 60% of itself, and typically moves a centre by 0.1 eV, or by 0.3 for an early metal's d and 0.7 for a metal's p."}, "notes": ["Our DFT code projects the states on free atoms' orbitals, made orthogonal by Löwdin's method, and our own script averages over energy, so counts and shares are approximate.", "A shell's centre is the mean energy of the middle 80% of its filled states, over all its element's atoms, and its marks are the means around their 10% and 90% points. Its count includes its share of the bonds, so a formally empty shell has one too.", "In our tests against measurement (in arXiv:1505.05245 and arXiv:2007.11150), r²SCAN put the d states of Zn and Cd 1.6 to 3.2 eV too high.", "Energies are from the Fermi level, and states are counted down to −17 eV. A shell may have gaps between its marks, so its centre is a mean and needn't be a level. Weight in a distant band can pull a mark far out, and the centre too.", "Densities of states are of both spins, and are converged to about 5%, except beside narrow peaks and in dips. Those at the Fermi level are averaged over about 0.1 eV, so beside a steep edge they take in its tail.", "The rest of the states lies in shells that aren't named, such as most elements' outer s, or in no orbital, as between the atoms. Most metals' empty p shells aren't projected on, so their neighbours' counts and shares take in part of that weight.", "These states are calculated without spin–orbit coupling, which would split In 5p."], "structure": {"cell": {"a": 7.127, "c": 4.244}, "sites": [["Zn", "1a", 0, 0, 0], ["In", "3f", 0.3998, 0, 0], ["Ga", "3g", 0.7516, 0, 0.5], ["Ge", "2d", "1/3", "2/3", 0.5]], "relaxed_in": "r²SCAN", "starting_structure": "a calculated one from the Alexandria database"}, "values": {"filled_shells": {"Zn 3d": {"electrons_per_atom": 9.9, "centre_eV": -7.81, "lower_mark_eV": -7.9, "upper_mark_eV": -7.6}, "In 5s": {"electrons_per_atom": 1.3, "centre_eV": -4.37, "lower_mark_eV": -8.7, "upper_mark_eV": -0.9}, "In 5p": {"electrons_per_atom": 1.6, "centre_eV": -4.37, "lower_mark_eV": -10.0, "upper_mark_eV": -0.7}, "Ga 4s": {"electrons_per_atom": 1.4, "centre_eV": -5.33, "lower_mark_eV": -9.8, "upper_mark_eV": -1.1}, "Ga 4p": {"electrons_per_atom": 2.0, "centre_eV": -4.16, "lower_mark_eV": -9.2, "upper_mark_eV": -0.8}, "Ge 4s": {"electrons_per_atom": 1.5, "centre_eV": -7.96, "lower_mark_eV": -10.9, "upper_mark_eV": -2.5}, "Ge 4p": {"electrons_per_atom": 2.7, "centre_eV": -3.44, "lower_mark_eV": -7.5, "upper_mark_eV": -0.6}}, "states_at_the_fermi_level_per_eV_per_atom": 0.39, "mean_states_per_eV_per_atom_in_ranges_from_the_fermi_level": {"−1.5 to 0 eV": 0.38, "−0.3 to 0 eV": 0.38, "0 to 0.3 eV": 0.35, "0 to 1.5 eV": 0.38}, "shares_at_the_fermi_level_percent": {"Ge 4p": 23, "Ga 4p": 23, "In 5p": 20, "In 5s": 13, "Ga 4s": 11, "Ge 4s": 4, "the rest": 6}, "states_at_the_fermi_level_per_eV_per_atom_of_its_element": {"Zn 3d": 0.011, "In 5s": 0.15, "In 5p": 0.23, "Ga 4s": 0.13, "Ga 4p": 0.26, "Ge 4s": 0.061, "Ge 4p": 0.41}}, "ground_state": {"method": "r²SCAN", "program": "our DFT code", "energy_above_hull_meV_per_atom": 133, "magnetic_order": "none"}, "notes_on_the_results": {"notes": ["Within 1.5 eV of the Fermi level the density of states, per eV and atom and averaged over about 0.1 eV, is highest (0.48) at +1.35 eV. Within 1.5 eV of the Fermi level it is lowest (0.32) at −0.90 eV."]}, "run_times": {"this_property": ["Our DFT code, r²SCAN single point with density of states (9 atoms, 324 k-points, 1,936-point k-mesh for the density of states): 30 s on 16 vCPUs (Intel Xeon)."]}}